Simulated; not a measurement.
{"formula": "C26H28O2S4", "space_group": "P-1", "property": "Bader charges", "method": {"name": "r²SCAN+rVV10, with Bader's analysis of the density", "program": "our DFT code", "known_error": "In our tests on over 100 crystals, our DFT code's and VASP's mean charges of an element differed by 0.01 e in the median, and by about 0.3 e at most, in perchlorates, where our DFT code's match a calculation with all the electrons."}, "notes": ["Sites are numbered by element in the order of the structure's list, and are given only where an element's atoms differ by 0.05 e or more.", "A Bader charge is not an oxidation state: in a salt it's usually smaller, and in an alloy it also counts how the atoms share the space.", "Our own script averages the atoms' charges, and gives any maximum of the density on a bond between two like atoms of a non-metal or metalloid to those atoms."], "caution": "The crystal's structure or ground state is in some doubt; see the notes after the results.", "values": {"mean_charges_e": {"C": 0.04, "H": 0.02, "O": -1.18, "S": 0.18}, "charges_of_unlike_sites_e": {"C1": 0.04, "C2": 0.02, "C3": 0.96, "C4": -0.23, "C5": -0.01, "C6": 0.03, "C7": 0.02, "C8": -0.01, "C9": 0.03, "C10": 0.0, "C11": -0.19, "C12": -0.01, "C13": -0.18, "H1": 0.05, "H2": 0.0, "H3": 0.03, "H4": 0.0, "H5": -0.02, "H6": 0.01, "H7": 0.12, "H8": 0.09, "H9": -0.01, "H10": 0.01, "H11": -0.01, "H12": -0.02, "H13": 0.08, "H14": 0.0, "S1": 0.25, "S2": 0.12}, "mean_basin_volumes_Å3": {"C": 9.4, "H": 6.5, "O": 18.6, "S": 23.5}}, "structure": {"cell": {"a": 5.631, "b": 8.972, "c": 11.439, "alpha": 79.24, "beta": 80.31, "gamma": 86.6}, "sites": [["C", "2i", 0.028, 0.2135, 0.3748], ["C", "2i", 0.163, 0.7006, 0.5499], ["C", "2i", 0.2148, 0.1239, 0.04], ["C", "2i", 0.2212, 0.3086, 0.296], ["C", "2i", 0.2507, 0.1708, 0.6708], ["C", "2i", 0.3495, 0.8055, 0.4684], ["C", "2i", 0.4125, 0.8018, 0.0869], ["C", "2i", 0.4183, 0.6177, 0.8276], ["C", "2i", 0.4298, 0.2785, 0.5872], ["C", "2i", 0.4475, 0.2629, 0.2453], ["C", "2i", 0.4584, 0.5216, 0.1649], ["C", "2i", 0.4598, 0.0755, 0.9871], ["C", "2i", 0.4611, 0.3352, 0.9008], ["H", "2i", 0.0599, 0.8438, 0.6828], ["H", "2i", 0.0772, 0.6381, 0.4954], ["H", "2i", 0.1139, 0.1229, 0.4333], ["H", "2i", 0.0892, 0.2306, 0.7075], ["H", "2i", 0.193, 0.0874, 0.6237], ["H", "2i", 0.2548, 0.6158, 0.6104], ["H", "2i", 0.2281, 0.814, 0.1301], ["H", "2i", 0.2367, 0.631, 0.8743], ["H", "2i", 0.2658, 0.8764, 0.3962], ["H", "2i", 0.3292, 0.1084, 0.7473], ["H", "2i", 0.3442, 0.3459, 0.5144], ["H", "2i", 0.4082, 0.8835, 0.5206], ["H", "2i", 0.4875, 0.8541, 0.7392], ["H", "2i", 0.4866, 0.3601, 0.6365], ["O", "2i", 0.0631, 0.0513, 0.1125], ["S", "2i", 0.1738, 0.5003, 0.2515], ["S", "2i", 0.166, 0.3213, 0.9793]], "relaxed_in": "r²SCAN+rVV10", "starting_structure": "a measured one from the Crystallography Open Database"}, "ground_state": {"method": "r²SCAN+rVV10", "program": "our DFT code", "energy_above_hull_meV_per_atom": 137, "magnetic_order": "none"}, "notes_on_the_results": {"notes": ["The remaining notes are on the crystal's structure and ground state.", "Its volume ends 5% smaller than in the measured structure from which it began. The calculation leaves out thermal and zero-point expansion.", "In our tests on crystals of molecules, so narrow a gap in r²SCAN+rVV10 was typically 25 to 40% narrower than HSE06's, which may itself be too narrow."]}, "run_times": {"this_property": ["Our DFT code, r²SCAN+rVV10 single point with Bader charges (60 atoms, 84 k-points): 26 s on 16 vCPUs (AMD EPYC)."]}}